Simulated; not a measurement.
{"formula": "ZnGeAs2", "space_group": "I-42d", "property": "point defect", "of": {"defect": "Sb on Ge's site"}, "method": {"name": "DD-RSH-CAM supercell at one k-point, with the atoms held where r²SCAN left them after a search in PBEsol, and corrected for its size", "program": "VASP 6.6.1, with our DFT code for the band gap and the permittivities, and pydefect 0.10.1 for the correction", "known_error": "Seventeen donors' levels were 0.19 eV from measured ones on average, but the six deeper than 0.1 eV were 0.4 off and the worst 1.7."}, "notes": ["Charges from +1 to −1 were calculated, in a supercell of 48 atoms whose images lie 10.6 Å apart. There, at one k-point, VASP relaxed nine defect structures with PBEsol, and then, with r²SCAN, the best at each charge that the defect held. A relaxation stops, often at its first step in the second functional, once it is predicted to gain under 4 meV more in the first or 8 meV in the second, and that gain is counted. One that runs out of steps may have up to 50 meV left. The size correction (after Kumagai and Oba) uses a static permittivity of 15.0 to 15.5 by axis.", "A DX centre isn't ruled out, since the search has missed that deep state of charge −1 in other such donors. Only the nearest neighbours are listed, so longer bonds may be left out.", "A shallow level's depth isn't the hybrid's own, since the model takes its mass and permittivity from the study in r²SCAN."], "caution": "The crystal's structure or ground state is in some doubt; see the notes after the results.", "values": {"host_band_gap_eV": 1.17, "stable_charges": [1, 0], "further_charges_may_be_stable": true, "transition_levels": [{"charges": "+1/0", "above_valence_band_eV": 1.17, "below_conduction_band_eV": 0.0, "kind": "shallow donor"}]}, "structure": {"cell": {"a": 5.672, "c": 11.203}, "sites": [["Zn", "4a", 0, 0, 0], ["Ge", "4b", 0, 0, 0.5], ["As", "8d", 0.2509, 0.25, 0.125]], "relaxed_in": "r²SCAN", "starting_structure": "a measured one from the Crystallography Open Database"}, "ground_state": {"method": "r²SCAN", "program": "our DFT code", "energy_above_hull_meV_per_atom": 0, "magnetic_order": "none"}, "notes_on_the_results": {"notes": ["VASP then ran DD-RSH-CAM on three of the defect's structures and on the perfect cell, with the atoms held. Those are the states that were stable in r²SCAN or might become so, and the hybrid hasn't tested any other charge. The valence-band top is the perfect cell's highest level, moved by r²SCAN's step from its k-point to the true top, and the gap of 1.2 eV is DD-RSH-CAM's by our DFT code. DD-RSH-CAM's share of exact exchange falls from 100% at short range to 7% at long range, which is the inverse of the crystal's electronic permittivity, and is half way between at 0.4 Å.", "As the Fermi level rises through the gap, the defect's charge goes from +1 to 0. (+1/0) is shallow: no deeper state of its electron was found, and a hydrogen-like model with a calculated band mass of 0.07 free-electron masses binds it by under 0.01 eV. No negative state was found to be stable in the gap (though the crossing (+1/−1) lies only 0.17 eV inside the conduction band).", "Counting from the valence-band top, the study from r²SCAN's energies, in HSE06's gap of 1.0 eV, has (+1/0) shallow, under 0.01 eV from its own band's edge by a hydrogen-like model.", "At a charge of +1, it has 4 As at 2.60 Å, where Ge had 4 As at 2.44 Å.", "The remaining notes are on the crystal's structure and ground state.", "Only estimates put some other structures of this formula higher, so one may still be lower. They rest partly on a stored DFT result in our DFT code's r²SCAN+rVV10, shifted by a fit to the scale of our DFT code's r²SCAN, and partly on a structure that a learned potential relaxed, and DFT didn't.", "At its size, the gap in r²SCAN is typically 20 to 40% too narrow, by our tests, and can be under half the real one."]}, "run_times": {"this_property": ["Our DFT code, r²SCAN DFPT permittivity and Born charges with their ground state (8 atoms, 200 k-points, 4,320-point k-mesh for the field's response in a reduced basis): 23 min on 32 vCPUs (Intel Xeon).", "Our DFT code, RPA@r²SCAN dielectric matrix at one q-point with its ground state (8 atoms, 4 k-points, 752 empty bands, 150 eV screening cutoff): 27 s on 16 vCPUs (Intel Xeon).", "Our DFT code, DD-RSH-CAM single point (8 atoms, 75 k-points): 22 s on 16 vCPUs (AMD EPYC).", "Our DFT code, DD-RSH-CAM's screened stand-in single point with band energies (8 atoms, 75 k-points, bands at 2 k-points): 39 s on 16 vCPUs (AMD EPYC).", "Our DFT code, r²SCAN single point (8 atoms, 75 k-points): 9 s on 4 vCPUs (AMD EPYC).", "Our DFT code, HSE06 single point with band energies (8 atoms, 75 k-points, bands at 2 k-points): 41 s on 16 vCPUs (AMD EPYC).", "Our DFT code, r²SCAN single point with band energies (8 atoms, 5×5×5 k-mesh, bands at 4 k-points): 22 s on 4 vCPUs (AMD EPYC).", "Our DFT code, r²SCAN DFPT Γ-point phonons, permittivity and Born charges with their ground state (8 atoms, 200 k-points, 4,320-point k-mesh for the field's response in a reduced basis): 29 min on 32 vCPUs (Intel Xeon).", "pydefect, finite-size charge corrections, 14 runs: 2 to 3 s each on 4 vCPUs (AMD EPYC), summing to 35 s.", "Its runs, timed or not, include those on the perfect crystal, and the semilocal search for the defect's structures."]}}